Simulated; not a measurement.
{"formula": "Cu2Ta4O11", "space_group": "C2/c", "property": "band gap under pressure", "method": {"name": "r²SCAN, from cells of slightly less and more volume with the shape and atoms relaxed, at 0 K", "program": "dft", "known_error": "In our tests of r²SCAN on nine mostly stiff crystals without moments, the gap's dE/d ln V was on average 1.0 eV from the measured one and its dE/dP 7 meV per GPa, though a soft crystal's error per GPa can be many times that."}, "notes": ["The slopes leave out spin–orbit coupling, which can change them.", "The remaining notes are on the crystal's structure and ground state.", "r²SCAN binds monovalent Cu in oxides too weakly against divalent Cu and the metal, by about 0.1 eV for each Cu atom in our test against measurement. So it makes Cu₂O unstable against CuO and Cu, though the real one is stable.", "r²SCAN puts Cu's and Ag's filled d levels too high, so such a compound's gap is typically 0.8 to 1.5 eV too narrow, and can close."], "values": {"gap_slope_with_pressure_meV_per_GPa": null, "gap_slope_with_log_volume_eV": null, "least_direct_gap_slope_with_log_volume_eV": null, "hydrostatic_bulk_modulus_GPa": null}, "structure": {"cell": {"a": 10.814, "b": 6.196, "c": 12.961, "beta": 106.21}, "sites": [["Cu", "4a", 0, 0, 0], ["Cu", "4b", 0, 0.5, 0], ["Ta", "4c", 0.25, 0.25, 0], ["Ta", "4e", 0, 0.6013, 0.25], ["Ta", "8f", 0.1814, 0.0568, 0.2515], ["O", "4e", 0, -0.0155, 0.25], ["O", "8f", 0.0813, 0.3669, 0.9078], ["O", "8f", 0.1228, 0.3603, 0.2502], ["O", "8f", 0.1571, 0.2638, 0.7225], ["O", "8f", 0.159, 0.0835, 0.09], ["O", "8f", 0.2351, 0.008, 0.9014]], "relaxed_in": "r²SCAN", "starting_structure": "a calculated one from the Materials Project"}, "ground_state": {"method": "r²SCAN", "program": "dft", "energy_above_hull_meV_per_atom": 34, "band_gap_eV": 1.47, "band_gap_with_spin_orbit_eV": 1.42, "magnetic_order": "none"}, "notes_on_the_results": {"notes": ["Under pressure the cell has a strain that costs next to nothing, so no slope is given."]}, "run_times": {"this_property": ["r²SCAN relaxation in a fixed cell, 5 runs (34 atoms, 100 k-points): from 26 s (2 steps) to 56 s (5 steps) on 16 vCPUs (AMD EPYC), summing to 4.0 min."]}}